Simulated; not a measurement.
{"formula": "C14H12BrClN2O4", "space_group": "P2_1", "property": "Bader charges", "method": {"name": "r²SCAN+rVV10, with Bader's analysis of the density", "program": "our DFT code", "known_error": "In our tests on over 100 crystals, our DFT code's and VASP's mean charges of an element differed by 0.01 e in the median, and by about 0.3 e at most, in perchlorates, where our DFT code's match a calculation with all the electrons."}, "notes": ["Sites are numbered by element in the order of the structure's list, and are given only where an element's atoms differ by 0.05 e or more.", "A Bader charge is not an oxidation state: in a salt it's usually smaller, and in an alloy it also counts how the atoms share the space.", "Our own script averages the atoms' charges, and gives any maximum of the density on a bond between two like atoms of a non-metal or metalloid to those atoms.", "The remaining notes are on the crystal's structure and ground state.", "In a crystal of molecules, the gap in r²SCAN+rVV10 was typically 35 to 45% narrower than by G₀W₀ in our tests."], "values": {"mean_charges_e": {"C": 0.37, "H": 0.11, "O": -1.09, "N": -0.93, "Br": -0.09, "Cl": -0.28}, "charges_of_unlike_sites_e": {"C1": 0.41, "C2": -0.03, "C3": 0.01, "C4": 1.7, "C5": -0.03, "C6": 0.12, "C7": 0.06, "C8": 0.61, "C9": -0.13, "C10": -0.01, "C11": 0.52, "C12": 0.0, "C13": 1.62, "C14": 0.37, "H1": 0.08, "H2": 0.07, "H3": 0.07, "H4": 0.05, "H5": 0.07, "H6": 0.06, "H7": 0.13, "H8": 0.1, "H9": 0.51, "H10": 0.07, "H11": 0.1, "H12": 0.06, "O1": -1.22, "O2": -1.15, "O3": -1.24, "O4": -0.77, "N1": -0.57, "N2": -1.29}, "mean_basin_volumes_Å3": {"C": 9.0, "H": 6.2, "O": 15.1, "N": 14.0, "Br": 36.3, "Cl": 32.0}}, "structure": {"cell": {"a": 11.355, "b": 4.842, "c": 13.227, "beta": 92.01}, "sites": [["C", "2a", 0.0799, -0.0131, 0.4101], ["C", "2a", 0.1244, 0.2672, 0.1296], ["C", "2a", 0.1739, 0.0655, 0.0692], ["C", "2a", 0.1866, 0.1075, 0.5587], ["C", "2a", 0.1932, 0.4095, 0.2011], ["C", "2a", 0.2346, 0.1803, 0.7974], ["C", "2a", 0.27, 0.302, 0.607], ["C", "2a", 0.2894, 0.33, 0.7134], ["C", "2a", 0.2934, 0.0119, 0.0819], ["C", "2a", 0.3132, 0.3525, 0.2131], ["C", "2a", 0.3416, 0.5, 0.5677], ["C", "2a", 0.3636, 0.151, 0.1531], ["C", "2a", 0.3673, 0.6119, 0.4658], ["C", "2a", 0.3896, 0.514, 0.2872], ["H", "2a", -0.0079, 0.0007, 0.4401], ["H", "2a", 0.0314, 0.3147, 0.1203], ["H", "2a", 0.0781, 0.0555, 0.3319], ["H", "2a", 0.1137, 0.7765, 0.4174], ["H", "2a", 0.1206, 0.9542, 0.0133], ["H", "2a", 0.1536, 0.5686, 0.2467], ["H", "2a", 0.2244, 0.9614, 0.7815], ["H", "2a", 0.2844, 0.2146, 0.868], ["H", "2a", 0.3652, 0.2246, 0.4068], ["H", "2a", 0.3694, 0.7339, 0.282], ["H", "2a", 0.457, 0.1079, 0.1614], ["H", "2a", 0.4825, 0.4876, 0.2702], ["O", "2a", 0.1468, 0.9096, 0.6023], ["O", "2a", 0.1577, 0.1766, 0.4634], ["O", "2a", 0.3839, 0.8632, 0.4572], ["O", "2a", 0.3981, 0.6346, 0.6433], ["N", "2a", 0.3652, 0.5268, 0.7354], ["N", "2a", 0.3701, 0.4299, 0.3907], ["Br", "2a", 0.3654, 0.7486, 0.9972], ["Cl", "2a", 0.0886, 0.3163, 0.8153]], "relaxed_in": "r²SCAN+rVV10", "starting_structure": "a measured one from the Crystallography Open Database"}, "ground_state": {"method": "r²SCAN+rVV10", "program": "our DFT code", "energy_above_hull_meV_per_atom": 329, "magnetic_order": "none"}, "run_times": {"this_property": ["Our DFT code, r²SCAN+rVV10 single point with Bader charges (68 atoms, 60 k-points): 1.7 min on 16 vCPUs (Intel Xeon)."]}}